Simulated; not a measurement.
{"formula": "Ca4SnS5", "space_group": "I4", "property": "band gap under pressure", "method": {"name": "r²SCAN, from cells of slightly less and more volume with the shape and atoms relaxed, at 0 K", "program": "dft", "known_error": "In our tests of r²SCAN on nine mostly stiff crystals without moments, the gap's dE/d ln V was on average 1.0 eV from the measured one and its dE/dP 7 meV per GPa, though a soft crystal's error per GPa can be many times that."}, "notes": ["The slopes leave out spin–orbit coupling, which can change them.", "The remaining notes are on the crystal's structure and ground state.", "The gap in r²SCAN is typically 20 to 30% too narrow, by our tests."], "values": {"gap_slope_with_pressure_meV_per_GPa": -119, "gap_slope_with_log_volume_eV": 6.88, "least_direct_gap_slope_with_log_volume_eV": 4.93, "hydrostatic_bulk_modulus_GPa": 58.0}, "structure": {"cell": {"a": 9.07, "c": 5.732}, "sites": [["Ca", "8c", 0.1027, 0.3002, 0], ["Sn", "2a", 0, 0, 0.4941], ["S", "2a", 0, 0, 0.0238], ["S", "8c", 0.1028, 0.3054, 0.4988]], "relaxed_in": "r²SCAN", "starting_structure": "a calculated one from the Alexandria database"}, "ground_state": {"method": "r²SCAN", "program": "dft", "energy_above_hull_meV_per_atom": 32, "band_gap_eV": 1.69, "band_gap_with_spin_orbit_eV": 1.68, "magnetic_order": "none"}, "notes_on_the_results": {"notes": ["With 2% less and more volume (steps of 0.02 in ln V), and the shape and atoms relaxed, the pressure changes by +1.21 and −1.11 GPa, which is a bulk modulus of 58.0 GPa. Each 1% of volume changes a by 0.32% and c by 0.36%.", "The r²SCAN gap changes by −140 meV when squeezed and by +136 meV when stretched, so dE/d ln V is 6.88 eV and dE/dP is −118.6 meV per GPa.", "The least direct gap changes by −98 meV when squeezed and by +99 meV when stretched, so its dE/d ln V is 4.93 eV and its dE/dP is −84.9 meV per GPa."]}, "run_times": {"this_property": ["r²SCAN relaxation in a fixed cell, 5 runs (10 atoms, 160 k-points): from 7 s (2 steps) to 11 s (5 steps) on 16 vCPUs (AMD EPYC), summing to 46 s.", "r²SCAN single point with band energies, 3 runs (10 atoms, 45 k-points, bands at 26 k-points): 12 to 13 s each on 4 vCPUs (AMD EPYC), summing to 37 s.", "Together these used 15 vCPU-minutes."]}}